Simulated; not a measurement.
{"formula": "NaSrScF6", "space_group": "P-31c", "property": "orbital make-up of the electronic states", "method": {"name": "r²SCAN, with Löwdin's projections of the states", "program": "our DFT code", "known_error": "In our tests on 61 crystals, our DFT code and VASP agreed within 0.05 eV on a centre and 1 point on a share nine times in ten, but another choice of orbitals often changes a share by 10 to 60% of itself, and typically moves a centre by 0.1 eV, or by 0.3 for an early metal's d and 0.7 for a metal's p."}, "notes": ["Our DFT code projects the states on free atoms' orbitals, made orthogonal by Löwdin's method, and our own script averages over energy, so counts and shares are approximate.", "A shell's centre is the mean energy of the middle 80% of its filled states, over all its element's atoms, and its marks are the means around their 10% and 90% points. Its count includes its share of the bonds, so a formally empty shell has one too.", "What a shell has below the lowest energy that is counted, as in the 2s bands of N, O and F, is left out, so its count can be short.", "Energies are from the valence-band top, and states are counted down to −12 eV. A shell may have gaps between its marks, so its centre is a mean and needn't be a level. Weight in a distant band can pull a mark far out, and the centre too.", "The shares of the highest filled and the lowest empty state are means over any states that are degenerate with them. Those within 0.3 eV can differ, since a flatter band nearby can outweigh that state.", "The rest of the states lies in shells that aren't named, such as most elements' outer s, or in no orbital, as between the atoms. At the lowest empty state it is so large that the named shells are a poor description. Most metals' empty p shells aren't projected on, so their neighbours' counts and shares take in part of that weight.", "The empty d shell of Sr is projected on for the shares, and not for the counts.", "The d shells of Sr and Sc are wide enough to take in part of the neighbours' states, so their weight in the filled states can be too high.", "The remaining notes are on the crystal's structure and ground state.", "The gap of a halide in r²SCAN is typically 25 to 35% too narrow, by our tests."], "values": {"filled_shells": {"Sc 3d": {"electrons_per_atom": 1.0, "centre_eV": -1.58, "lower_mark_eV": -1.9, "upper_mark_eV": -1.1}, "F 2p": {"electrons_per_atom": 5.7, "centre_eV": -0.87, "lower_mark_eV": -1.8, "upper_mark_eV": -0.1}}, "shares_within_0.3_eV_of_the_valence_band_top_percent": {"F 2p": 99, "the rest": 1}, "shares_within_0.3_eV_of_the_conduction_band_bottom_percent": {"Sc 3d": 89, "F 2p": 8, "Sr 4d": 1, "the rest": 2}, "shares_of_the_highest_filled_state_percent": {"F 2p": 99, "the rest": 1}, "shares_of_the_lowest_empty_state_percent": {"Sc 3d": 48, "F 2p": 3, "Sr 4d": 2, "the rest": 47}}, "structure": {"cell": {"a": 5.619, "c": 10.177}, "sites": [["Na", "2c", "1/3", "2/3", 0.25], ["Sr", "2b", 0, 0, 0], ["Sc", "2d", "2/3", "1/3", 0.25], ["F", "12i", 0.0335, 0.3693, 0.6394]], "relaxed_in": "r²SCAN", "starting_structure": "a calculated one from the Alexandria database"}, "ground_state": {"method": "r²SCAN", "program": "our DFT code", "energy_above_hull_meV_per_atom": 33, "magnetic_order": "none"}, "run_times": {"this_property": ["Our DFT code, r²SCAN single point with density of states, 2 runs (18 atoms, 75 k-points, 864-point k-mesh for the density of states): 16 to 23 s each on 16 vCPUs (Intel Xeon).", "Of these, the runs added for the analysis of the shells (methods run: r²SCAN) used 4.3 vCPU-minutes.", "Of these, the runs added for the analysis of the band edges (methods run: r²SCAN) used 6.1 vCPU-minutes.", "A calculation may also rest on runs that weren't added for it."]}}